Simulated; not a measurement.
{"formula": "Rb5KBr6", "space_group": "C2/m", "property": "band gap", "method": {"name": "HSE06, without phonons or spin–orbit coupling, but for the values that name the coupling", "program": "dft"}, "notes": ["The change that spin–orbit coupling makes to the gap is from HSE06 made self-consistent with it."], "values": {"band_gap_eV": 5.54, "gap_type": "direct", "valence_top_at": "Γ", "conduction_bottom_at": "Γ", "least_direct_gap_eV": 5.54, "band_gap_with_spin_orbit_eV": 5.37, "least_direct_gap_with_spin_orbit_eV": 5.37}, "structure": {"cell": {"a": 8.326, "b": 14.419, "c": 8.324, "beta": 109.49}, "sites": [["Rb", "2a", 0, 0, 0], ["Rb", "4g", 0, 0.3314, 0], ["Rb", "4h", 0, 0.1662, 0.5], ["K", "2d", 0, 0.5, 0.5], ["Br", "4i", 0.2566, 0, 0.7465], ["Br", "8j", 0.2445, 0.3371, 0.7452]], "relaxed_in": "r²SCAN+rVV10", "starting_structure": "a calculated one from the Alexandria database"}, "ground_state": {"method": "r²SCAN+rVV10", "program": "dft", "energy_above_hull_meV_per_atom": 5, "band_gap_eV": 4.88, "magnetic_order": "none"}, "notes_on_the_results": {"on_the_method": {"known_error": "In our tests on ten ionic halides to which it gave 4 to 6 eV, HSE06 was 1.1 to 2.6 eV narrower than the measured band gap."}}, "run_times": {"this_property": ["HSE06 single point with band energies, 2 runs (12 atoms): 15 s (18 k-points, bands at 4 k-points) and 20 s (8 k-points, bands at 3 k-points) on 16 vCPUs (Intel Xeon).", "r²SCAN+SOC single point with band energies (12 atoms, 18 k-points, with a search for the band edges over many further k-points): 6 s on 16 vCPUs (AMD EPYC).", "HSE06+SOC single point (12 atoms, 8 k-points): 87 s on 16 vCPUs (Intel Xeon).", "r²SCAN single point (12 atoms, 3×3×3 k-mesh): 7 s on 4 vCPUs (Intel Xeon).", "r²SCAN single point (12 atoms, 100 k-points): 8 s on 16 vCPUs (Intel Xeon).", "r²SCAN single point with band energies (12 atoms, 3×3×3 k-mesh, bands at 75 k-points): 12 s on 16 vCPUs (Intel Xeon).", "r²SCAN single point with band energies (12 atoms, 3×3×3 k-mesh, bands at 5 k-points): 11 s on 4 vCPUs (Intel Xeon).", "Together these used 41 vCPU-minutes."]}}